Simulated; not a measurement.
{"formula": "Ba2Pd3CuSb4", "space_group": "P-4m2", "property": "Bader charges", "method": {"name": "r²SCAN, with Bader's analysis of the density", "program": "our DFT code", "known_error": "In our tests on over 100 crystals, our DFT code's and VASP's mean charges of an element differed by 0.01 e in the median, and by about 0.3 e at most, in perchlorates, where our DFT code's match a calculation with all the electrons."}, "notes": ["Sites are numbered by element in the order of the structure's list, and are given only where an element's atoms differ by 0.05 e or more.", "A Bader charge is not an oxidation state: in a salt it's usually smaller, and in an alloy it also counts how the atoms share the space.", "Our own script averages the atoms' charges, and gives any maximum of the density on a bond between two like atoms of a non-metal or metalloid to those atoms.", "Electrons between the atoms, as in an electride, count as an atom's unless the density has a maximum there.", "The values leave out spin–orbit coupling."], "structure": {"cell": {"a": 4.744, "c": 10.832}, "sites": [["Ba", "2g", 0, 0.5, 0.2423], ["Pd", "1a", 0, 0, 0], ["Pd", "2g", 0, 0.5, 0.6235], ["Cu", "1b", 0.5, 0.5, 0], ["Sb", "1c", 0.5, 0.5, 0.5], ["Sb", "1d", 0, 0, 0.5], ["Sb", "2g", 0, 0.5, 0.8769]], "relaxed_in": "r²SCAN", "starting_structure": "a calculated one from the Alexandria database"}, "values": {"mean_charges_e": {"Ba": 1.29, "Pd": -0.63, "Cu": -0.04, "Sb": -0.17}, "charges_of_unlike_sites_e": {"Pd1": -0.56, "Pd2": -0.66, "Sb1": 0.02, "Sb2": 0.02, "Sb3": -0.36}, "mean_basin_volumes_Å3": {"Ba": 26.0, "Pd": 22.3, "Cu": 16.9, "Sb": 27.0}}, "ground_state": {"method": "r²SCAN", "program": "our DFT code", "energy_above_hull_meV_per_atom": 6, "magnetic_order": "none"}, "run_times": {"this_property": ["Our DFT code, r²SCAN single point with Bader charges (10 atoms, 384 k-points): 54 s on 4 vCPUs (AMD EPYC)."]}}